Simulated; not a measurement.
{"series": "Responses to fields and strains: ZrO2 with 2 La on cation sites, 1 X on cation sites and 1 anion vacancy, in a cell of 32 formula units, stress-free", "what_changes": "the element X", "about": "These values are gathered from the members' own records, and the series may have further members that aren't given here. A pair of members is compared in the methods that have both. The methods disagree on it if two put it in opposite orders, each by more than any stated margin, and it's otherwise too close to tell if one is within that margin. Signs are counted likewise. A percentage is null where the mean size is within the margin. Agreement between methods doesn't show that they're right.", "quantities": [{"quantity": "the polar phase's mean static permittivity", "methods_and_checks": ["DFT, for one domain at 0 K, from structures that the learned potential PET-MAD proposed. Each functional has its own relaxations. Against measurements, the static permittivity of stress-free cells in r²SCAN+rVV10 had errors of −31 to +145% (8 values) in HfO2 and its alloys and −11 to +27% (6 values) in ZrO2 and its alloys."], "members": [{"member": "Si", "note": "In r²SCAN, LDA and HSE06 the polar cell lies 26 to 28% of the way from the pure phase to the tetragonal phase, so its piezoelectric constants can be far from an undistorted one's. In PBEsol and LDA the polar cell would deform if it were wholly free, so its permittivity is only that of a held cell.", "r²SCAN+rVV10": 30.9, "r²SCAN": 32.1, "LDA": 33.6, "HSE06": 29.4}, {"member": "Ge", "note": "In HSE06 the polar cell lies 26% of the way from the pure phase to the tetragonal phase, so its piezoelectric constants can be far from an undistorted one's.", "r²SCAN+rVV10": 28.4, "r²SCAN": 29.3, "PBEsol": 29.9, "LDA": 29.8, "HSE06": 28.5}, {"member": "Ce", "r²SCAN+rVV10": 27.2, "r²SCAN": 28.1, "PBEsol": 28.7, "LDA": 27.2, "HSE06": 27.0}, {"member": "Ti", "r²SCAN+rVV10": 27.5, "r²SCAN": 28.4, "PBEsol": 28.9, "LDA": 27.1, "HSE06": 27.1}]}, {"quantity": "the polar phase's e33, in C/m²", "methods_and_checks": ["DFT, for one domain at 0 K, from structures that the learned potential PET-MAD proposed. Each functional has its own relaxations. Signs are for an axis along the polarisation, as counted from the fluorite structure. This quantity wasn't checked against measurements in HfO2 or ZrO2."], "members": [{"member": "Si", "note": "In r²SCAN, LDA and HSE06 the polar cell lies 26 to 28% of the way from the pure phase to the tetragonal phase, so its piezoelectric constants can be far from an undistorted one's. In PBEsol and LDA the polar cell would deform if it were wholly free.", "r²SCAN+rVV10": -1.49, "r²SCAN": -1.17, "HSE06": -1.03}, {"member": "Ge", "note": "In HSE06 the polar cell lies 26% of the way from the pure phase to the tetragonal phase, so its piezoelectric constants can be far from an undistorted one's.", "r²SCAN+rVV10": -1.12, "r²SCAN": -0.98, "PBEsol": -1.06, "LDA": -1.27, "HSE06": -1.06}, {"member": "Ce", "r²SCAN+rVV10": -1.68, "r²SCAN": -1.46, "PBEsol": -1.5, "LDA": -1.71, "HSE06": -1.37}, {"member": "Ti", "r²SCAN+rVV10": -1.86, "r²SCAN": -1.73, "PBEsol": -1.66, "LDA": -1.85, "HSE06": -1.52}], "agreement": {"margin": 0.015, "all methods": {"on_each_member's_sign": {"agree": 4, "disagree": 0}, "on_each_pair's_order": {"agree": 5, "disagree": 1}}, "r²SCAN against r²SCAN+rVV10": {"on_each_member's_sign": {"agree": 4, "disagree": 0}, "on_each_pair's_order": {"agree": 6, "disagree": 0}, "mean_difference": 0.203, "mean_absolute_difference_as_percent_of_the_mean_size": 13.2, "mean_absolute_difference_in_changes_between_members_as_percent_of_their_mean_size": 27.0}, "HSE06 against r²SCAN+rVV10": {"on_each_member's_sign": {"agree": 4, "disagree": 0}, "on_each_pair's_order": {"agree": 5, "disagree": 1}, "mean_difference": 0.292, "mean_absolute_difference_as_percent_of_the_mean_size": 19.0, "mean_absolute_difference_in_changes_between_members_as_percent_of_their_mean_size": 51.0}, "PBEsol against r²SCAN+rVV10": {"on_each_member's_sign": {"agree": 3, "disagree": 0}, "on_each_pair's_order": {"agree": 3, "disagree": 0}, "mean_difference": 0.147, "mean_absolute_difference_as_percent_of_the_mean_size": 9.4, "mean_absolute_difference_in_changes_between_members_as_percent_of_their_mean_size": 18.9}, "LDA against r²SCAN+rVV10": {"on_each_member's_sign": {"agree": 3, "disagree": 0}, "on_each_pair's_order": {"agree": 3, "disagree": 0}, "mean_difference": -0.0567, "mean_absolute_difference_as_percent_of_the_mean_size": 4.1, "mean_absolute_difference_in_changes_between_members_as_percent_of_their_mean_size": 21.6}}}, {"quantity": "the polar phase's d33 with its plane clamped, in pm/V", "methods_and_checks": ["DFT, for one domain at 0 K, from structures that the learned potential PET-MAD proposed. Each functional has its own relaxations. Signs are for an axis along the polarisation, as counted from the fluorite structure. This quantity wasn't checked against measurements in HfO2 or ZrO2."], "members": [{"member": "Si", "note": "In r²SCAN, LDA and HSE06 the polar cell lies 26 to 28% of the way from the pure phase to the tetragonal phase, so its piezoelectric constants can be far from an undistorted one's. In PBEsol and LDA the polar cell would deform if it were wholly free. The polar phase's softest strain has a modulus of 4 GPa in r²SCAN+rVV10, 2 GPa in r²SCAN and 34 GPa in HSE06, so the constants d that involve it are uncertain.", "r²SCAN+rVV10": -6.15, "r²SCAN": -5.24, "HSE06": -2.92}, {"member": "Ge", "note": "In HSE06 the polar cell lies 26% of the way from the pure phase to the tetragonal phase, so its piezoelectric constants can be far from an undistorted one's. The polar phase's softest strain has a modulus of 53 GPa in r²SCAN+rVV10, 45 GPa in r²SCAN, 47 GPa in PBEsol, 52 GPa in LDA and 29 GPa in HSE06, so the constants d that involve it are uncertain.", "r²SCAN+rVV10": -3.01, "r²SCAN": -2.73, "PBEsol": -3.02, "LDA": -3.45, "HSE06": -3.31}, {"member": "Ce", "r²SCAN+rVV10": -4.83, "r²SCAN": -4.17, "PBEsol": -4.41, "LDA": -4.79, "HSE06": -3.76}, {"member": "Ti", "r²SCAN+rVV10": -5.43, "r²SCAN": -5.05, "PBEsol": -4.92, "LDA": -5.28, "HSE06": -4.2}], "agreement": {"margin": 0.05, "all methods": {"on_each_member's_sign": {"agree": 4, "disagree": 0}, "on_each_pair's_order": {"agree": 3, "disagree": 3}}, "r²SCAN against r²SCAN+rVV10": {"on_each_member's_sign": {"agree": 4, "disagree": 0}, "on_each_pair's_order": {"agree": 6, "disagree": 0}, "mean_difference": 0.557, "mean_absolute_difference_as_percent_of_the_mean_size": 11.5, "mean_absolute_difference_in_changes_between_members_as_percent_of_their_mean_size": 21.7}, "HSE06 against r²SCAN+rVV10": {"on_each_member's_sign": {"agree": 4, "disagree": 0}, "on_each_pair's_order": {"agree": 3, "disagree": 3}, "mean_difference": 1.31, "mean_absolute_difference_as_percent_of_the_mean_size": 30.0, "mean_absolute_difference_in_changes_between_members_as_percent_of_their_mean_size": 107.3}, "PBEsol against r²SCAN+rVV10": {"on_each_member's_sign": {"agree": 3, "disagree": 0}, "on_each_pair's_order": {"agree": 3, "disagree": 0}, "mean_difference": 0.307, "mean_absolute_difference_as_percent_of_the_mean_size": 7.1, "mean_absolute_difference_in_changes_between_members_as_percent_of_their_mean_size": 21.5}, "LDA against r²SCAN+rVV10": {"on_each_member's_sign": {"agree": 3, "disagree": 0}, "on_each_pair's_order": {"agree": 3, "disagree": 0}, "mean_difference": -0.0833, "mean_absolute_difference_as_percent_of_the_mean_size": 4.7, "mean_absolute_difference_in_changes_between_members_as_percent_of_their_mean_size": 24.4}}}, {"quantity": "the tetragonal phase's mean static permittivity", "methods_and_checks": ["DFT, for one domain at 0 K, from structures that the learned potential PET-MAD proposed. Each functional has its own relaxations. Against measurements, the static permittivity of stress-free cells in r²SCAN+rVV10 had errors of −31 to +145% (8 values) in HfO2 and its alloys and −11 to +27% (6 values) in ZrO2 and its alloys."], "members": [{"member": "Si", "r²SCAN+rVV10": 35.7, "r²SCAN": 39.5, "PBEsol": 37.7, "LDA": 33.2, "HSE06": 38.8}, {"member": "Ge", "note": "In r²SCAN and HSE06 the tetragonal cell has distorted with the cell's own period, and only 79% of the Hf and Zr that could have eight bonds keep them. That can halve its permittivity.", "r²SCAN+rVV10": 36.7, "r²SCAN": 38.8, "PBEsol": 39.0, "LDA": 35.0, "HSE06": 37.1}, {"member": "Ce", "note": "In r²SCAN and HSE06 the tetragonal cell has distorted with the cell's own period, and only 63 to 79% of the Hf and Zr that could have eight bonds keep them. That can halve its permittivity.", "r²SCAN+rVV10": 42.7, "r²SCAN": 47.2, "PBEsol": 45.1, "LDA": 38.1, "HSE06": 39.3}, {"member": "Ti", "note": "In r²SCAN and HSE06 the tetragonal cell has distorted with the cell's own period, and only 79% of the Hf and Zr that could have eight bonds keep them. That can halve its permittivity.", "r²SCAN+rVV10": 40.7, "r²SCAN": 43.3, "PBEsol": 44.6, "LDA": 39.6, "HSE06": 41.5}], "agreement": {"margin": 0.4, "all methods": {"on_each_member's_sign": {"agree": 4, "disagree": 0}, "on_each_pair's_order": {"agree": 4, "disagree": 2}}, "r²SCAN against r²SCAN+rVV10": {"on_each_member's_sign": {"agree": 4, "disagree": 0}, "on_each_pair's_order": {"agree": 5, "disagree": 1}, "mean_difference": 3.25, "mean_absolute_difference_as_percent_of_the_mean_size": 8.3, "mean_absolute_difference_in_changes_between_members_as_percent_of_their_mean_size": 33.6}, "PBEsol against r²SCAN+rVV10": {"on_each_member's_sign": {"agree": 4, "disagree": 0}, "on_each_pair's_order": {"agree": 6, "disagree": 0}, "mean_difference": 2.65, "mean_absolute_difference_as_percent_of_the_mean_size": 6.8, "mean_absolute_difference_in_changes_between_members_as_percent_of_their_mean_size": 23.2}, "LDA against r²SCAN+rVV10": {"on_each_member's_sign": {"agree": 4, "disagree": 0}, "on_each_pair's_order": {"agree": 5, "disagree": 1}, "mean_difference": -2.48, "mean_absolute_difference_as_percent_of_the_mean_size": 6.4, "mean_absolute_difference_in_changes_between_members_as_percent_of_their_mean_size": 45.2}, "HSE06 against r²SCAN+rVV10": {"on_each_member's_sign": {"agree": 4, "disagree": 0}, "on_each_pair's_order": {"agree": 4, "disagree": 2}, "mean_difference": 0.225, "mean_absolute_difference_as_percent_of_the_mean_size": 4.9, "mean_absolute_difference_in_changes_between_members_as_percent_of_their_mean_size": 79.6}}}, {"quantity": "the monoclinic phase's mean static permittivity", "methods_and_checks": ["DFT, for one domain at 0 K, from structures that the learned potential PET-MAD proposed. Each functional has its own relaxations. Against measurements, the static permittivity of stress-free cells in r²SCAN+rVV10 had errors of −31 to +145% (8 values) in HfO2 and its alloys and −11 to +27% (6 values) in ZrO2 and its alloys."], "members": [{"member": "Si", "note": "In r²SCAN+rVV10 the monoclinic cell lies 27% of the way from the pure phase to the tetragonal phase, so its permittivity can be far from an undistorted one's.", "r²SCAN+rVV10": 20.6, "r²SCAN": 20.8, "PBEsol": 21.1, "LDA": 20.3, "HSE06": 20.0}, {"member": "Ge", "r²SCAN+rVV10": 20.6, "r²SCAN": 21.8, "PBEsol": 21.4, "LDA": 20.0, "HSE06": 20.8}, {"member": "Ce", "r²SCAN+rVV10": 21.3, "r²SCAN": 22.0, "PBEsol": 22.3, "LDA": 20.8, "HSE06": 21.2}, {"member": "Ti", "r²SCAN+rVV10": 20.8, "r²SCAN": 21.3, "PBEsol": 21.7, "LDA": 20.3, "HSE06": 20.6}], "agreement": {"margin": 0.2, "all methods": {"on_each_member's_sign": {"agree": 4, "disagree": 0}, "on_each_pair's_order": {"agree": 2, "disagree": 2, "too_close_to_tell": 2}}, "r²SCAN against r²SCAN+rVV10": {"on_each_member's_sign": {"agree": 4, "disagree": 0}, "on_each_pair's_order": {"agree": 2, "disagree": 0, "too_close_to_tell": 4}, "mean_difference": 0.65, "mean_absolute_difference_as_percent_of_the_mean_size": 3.1, "mean_absolute_difference_in_changes_between_members_as_percent_of_their_mean_size": 139.1}, "PBEsol against r²SCAN+rVV10": {"on_each_member's_sign": {"agree": 4, "disagree": 0}, "on_each_pair's_order": {"agree": 3, "disagree": 0, "too_close_to_tell": 3}, "mean_difference": 0.8, "mean_absolute_difference_as_percent_of_the_mean_size": 3.8, "mean_absolute_difference_in_changes_between_members_as_percent_of_their_mean_size": 69.6}, "LDA against r²SCAN+rVV10": {"on_each_member's_sign": {"agree": 4, "disagree": 0}, "on_each_pair's_order": {"agree": 3, "disagree": 0, "too_close_to_tell": 3}, "mean_difference": -0.475, "mean_absolute_difference_as_percent_of_the_mean_size": 2.3, "mean_absolute_difference_in_changes_between_members_as_percent_of_their_mean_size": 39.1}, "HSE06 against r²SCAN+rVV10": {"on_each_member's_sign": {"agree": 4, "disagree": 0}, "on_each_pair's_order": {"agree": 3, "disagree": 0, "too_close_to_tell": 3}, "mean_difference": -0.175, "mean_absolute_difference_as_percent_of_the_mean_size": 1.3, "mean_absolute_difference_in_changes_between_members_as_percent_of_their_mean_size": 108.7}}}]}